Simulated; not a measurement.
{"material": "amorphous SiO₂/largely crystalline HfO₂ with an oxide layer of 50% Be and 50% Cs", "family": "dipole layers between amorphous silica and largely crystalline hafnia", "design": {"dopant": "Cs", "codopant": "Be", "share": 50}, "added_cations_1e14_per_cm2": {"Be": 3.63, "Cs": 3.63}, "method": "Learned potentials made this structure. NEP89 quenched the two films, and PET-MAD relaxed them, and then, with every mass set to 25 u, melted the middle of the stack at 5000 K, held it at 3200 K for 4.5 ps, cooled it to 1400 K in 9 ps and then to 100 K, and relaxed it. r²SCAN at 500 eV (PAW, Γ point, dipole correction) then relaxed it for up to 12 steps, towards 0.12 eV/Å. Atoms tagged 0 stayed where the potentials put them, and those tagged 2 moved as one body. The undoped stacks' and crystalline oxides' values were calculated beforehand in the DFT code, with the same PAW files. A threshold shift is the vacuum step of a blank, which is the same stack with a layer of HfO₂, less this stack's.", "check_against_measurements": "This method missed its check: for six elements, differences between mean shifts were 0.32 V off, where 0.25 was allowed and predicting no change gives 0.44. That supports a large change's direction, and not its size. The other quantities are unchecked. No measured shift was compared for Be. No measured shift was compared for Cs.", "limits": "There is no silicon channel, gate metal or fixed charge, and the layer was put at the interface by hand. The potentials have no explicit long-range electrostatics. PET-MAD's energies favour large dipoles more than r²SCAN's do, so it probably exaggerates differences between layers. The slab's free faces can set its gap. The melt's height is fixed by an assumed volume for each oxide, which the added thickness mostly repeats.", "note": "This is one small glass. Its step scatters from glass to glass by 0.6 to 1.2 V, depending on the layer, so only the mean of many is a prediction. A state's shares are as the DFT code divides it among the atoms, and another division would give other shares.", "zero_of_the_shifts": "The blank only adds HfO₂ to HfO₂, which should shift nothing, yet its vacuum step lies 0.26 ± 0.05 V from that of the stack with no layer, for an unknown cause. So the zero of these shifts is unsure by about that much, and those from the blank were mostly more negative than the measured ones.", "threshold_shift_of_all_cells_V": {"mean": -1.373, "standard_error": 0.101, "cells": 124, "mean_from_the_stack_with_no_layer": -1.105}, "r2SCAN": {"vacuum_step_hafnia_less_silica_eV": -1.838, "slab_gap_eV": 3.361, "highest_filled_state_shares": {"Si": 0.05, "O": 0.91, "Hf": 0.0, "Be": 0.01, "Cs": 0.03}, "lowest_empty_state_shares": {"Si": 0.0, "O": 0.4, "Hf": 0.6, "Be": 0.0, "Cs": 0.0}, "threshold_shift_V": 0.222, "largest_force_left_eV_per_angstrom": 0.104, "dopants": {"Be": {"effective_coordination_number": 2.82, "oxygen_bond_angstrom": 1.545, "share_of_its_oxygens_on_Si": 0.4, "share_of_its_oxygens_on_Hf": 0.6}, "Cs": {"effective_coordination_number": 5.87, "oxygen_bond_angstrom": 3.129, "share_of_its_oxygens_on_Si": 0.61, "share_of_its_oxygens_on_Hf": 0.39}}, "Si_O_Si_bridges": 45, "oxygens_on_one_Si": 6, "O_O_bonds": 0}, "structure_from_the_learned_potentials": {"cell_angstrom": [10.5, 10.5, 29.0], "elements": "Si O Si O O O O O O Si O O O O Si Si O Si O Si O O O O Si O Si Si O O Si O O Si Si Si O O O Si O Si O O O Si Si Si Si O O O O O O O O O O O Si Si O O Si O O Si O O O O Hf O O O O O O O O O O O Hf Hf Hf O Hf O O O O O Hf Hf O O Hf O Hf O O O Hf O O O O Hf Hf O O Hf O O O O Hf Hf O O Hf Hf O O Hf O O Hf O O O Hf Hf O O O Hf O Hf O Hf O Be O O O Be O Be Be Cs O O Cs Cs Cs", "tags": "11101010110010101110000110000110000010011010110111100110111000100001110011112122211211121222111221212222121122212221211121121112211112211221222211111111111111", "positions_angstrom": [[4.682, 9.613, 11.512], [3.51, 2.504, 12.694], [1.953, 8.759, 12.84], [9.895, 1.526, 6.169], [8.535, 3.133, 12.602], [2.95, 8.216, 5.447], [3.571, 8.979, 12.519], [3.954, 6.67, 8.872], [10.407, 1.006, 10.316], [10.392, 0.503, 11.861], [7.539, 0.433, 5.4], [5.524, 9.154, 5.372], [2.505, 8.577, 9.73], [8.316, 4.594, 7.812], [7.377, 0.065, 11.51], [4.426, 3.384, 8.695], [5.997, 6.896, 12.347], [7.234, 4.548, 9.017], [2.098, 2.296, 10.436], [0.412, 2.685, 6.712], [1.203, 8.597, 7.358], [1.874, 0.763, 8.336], [1.94, 2.366, 6.296], [7.163, 5.839, 10.014], [6.976, 5.886, 11.688], [10.326, 4.081, 6.147], [7.068, 9.426, 5.842], [8.041, 10.284, 8.442], [0.317, 2.795, 8.341], [5.017, 8.724, 10.196], [3.554, 2.044, 11.211], [9.375, 7.399, 7.392], [2.1, 6.208, 6.941], [9.219, 7.242, 5.775], [4.06, 9.236, 6.101], [2.875, 1.327, 7.146], [0.146, 1.716, 12.939], [3.12, 4.274, 8.366], [8.546, 5.795, 5.45], [9.569, 2.541, 13.802], [6.17, 9.745, 12.214], [1.636, 7.568, 6.168], [8.48, 5.853, 12.381], [5.764, 4.244, 8.341], [7.747, 3.321, 9.988], [7.264, 3.07, 11.5], [8.265, 1.59, 6.277], [3.973, 8.267, 9.084], [1.369, 7.548, 10.277], [4.538, 2.991, 10.254], [7.592, 10.154, 9.966], [0.289, 7.352, 5.242], [3.415, 0.221, 6.102], [1.468, 7.466, 11.882], [4.084, 0.512, 10.968], [9.588, 9.929, 8.106], [9.896, 4.117, 14.193], [6.796, 1.564, 11.669], [8.866, 10.438, 12.201], [7.849, 1.303, 7.856], [10.303, 8.498, 8.156], [2.657, 5.803, 8.416], [1.581, 6.069, 9.611], [7.112, 9.356, 7.474], [8.732, 4.411, 6.268], [4.313, 8.902, 7.653], [8.168, 8.371, 5.24], [1.038, 1.729, 9.368], [6.383, 4.312, 11.994], [10.457, 8.098, 9.717], [4.19, 2.051, 7.792], [7.878, 3.098, 5.776], [4.208, 10.012, 18.307], [7.61, 0.027, 16.392], [0.862, 5.999, 20.085], [4.688, 10.42, 16.388], [0.79, 4.281, 23.758], [4.318, 3.291, 20.007], [4.291, 4.281, 23.759], [0.791, 9.53, 23.759], [9.543, 1.872, 21.749], [6.115, 0.89, 18.157], [5.912, 3.6, 18.067], [7.791, 9.529, 23.758], [7.807, 9.919, 18.453], [4.307, 4.744, 18.562], [6.052, 7.428, 19.631], [4.292, 9.53, 23.759], [2.555, 7.397, 19.625], [6.042, 9.847, 21.939], [6.04, 1.874, 21.749], [9.542, 9.846, 21.938], [6.089, 8.867, 18.132], [2.478, 8.808, 18.026], [0.988, 4.804, 18.253], [2.54, 8.379, 23.33], [4.288, 7.089, 23.696], [2.728, 3.539, 18.082], [9.542, 3.13, 23.331], [9.576, 5.851, 18.237], [4.292, 5.714, 22.228], [7.794, 4.28, 23.759], [7.794, 7.088, 23.699], [4.293, 1.84, 23.706], [9.552, 7.291, 19.632], [2.541, 4.599, 21.94], [0.667, 3.228, 19.542], [2.433, 0.785, 18.137], [9.542, 4.594, 21.936], [6.042, 3.129, 23.332], [9.542, 8.379, 23.33], [7.855, 0.735, 20.072], [0.792, 7.088, 23.703], [4.293, 0.468, 22.233], [2.536, 7.125, 21.745], [4.298, 6.002, 20.128], [0.792, 1.839, 23.705], [9.583, 8.838, 18.055], [7.62, 4.882, 18.123], [0.823, 9.907, 18.487], [2.543, 1.877, 21.751], [9.557, 0.959, 17.854], [9.554, 2.032, 19.65], [2.542, 3.131, 23.334], [7.843, 8.47, 19.897], [0.799, 8.506, 19.911], [2.574, 2.151, 19.596], [6.043, 4.597, 21.941], [6.042, 7.123, 21.747], [6.061, 2.218, 19.611], [7.723, 5.979, 20.044], [4.284, 0.781, 20.005], [8.002, 3.25, 19.376], [7.793, 0.464, 22.232], [0.791, 5.716, 22.229], [0.725, 0.697, 20.078], [4.271, 8.505, 19.812], [7.792, 1.838, 23.701], [0.793, 0.467, 22.232], [0.381, 4.122, 16.577], [7.794, 5.714, 22.23], [9.545, 7.122, 21.747], [6.042, 8.38, 23.329], [2.543, 9.851, 21.942], [8.79, 1.018, 16.375], [2.654, 6.056, 18.08], [8.218, 4.56, 16.315], [1.675, 8.53, 14.353], [6.099, 0.378, 16.637], [5.93, 6.117, 18.045], [8.983, 4.654, 13.037], [9.613, 4.278, 15.806], [2.51, 1.68, 15.168], [1.067, 9.965, 12.14], [9.164, 1.776, 15.117], [3.57, 5.302, 12.369], [4.746, 7.829, 15.081], [9.23, 7.975, 14.523]]}, "structure_after_r2SCAN": {"cell_angstrom": [10.5, 10.5, 29.0], "elements": "Si O Si O O O O O O Si O O O O Si Si O Si O Si O O O O Si O Si Si O O Si O O Si Si Si O O O Si O Si O O O Si Si Si Si O O O O O O O O O O O Si Si O O Si O O Si O O O O Hf O O O O O O O O O O O Hf Hf Hf O Hf O O O O O Hf Hf O O Hf O Hf O O O Hf O O O O Hf Hf O O Hf O O O O Hf Hf O O Hf Hf O O Hf O O Hf O O O Hf Hf O O O Hf O Hf O Hf O Be O O O Be O Be Be Cs O O Cs Cs Cs", "tags": "11101010110010101110000110000110000010011010110111100110111000100001110011112122211211121222111221212222121122212221211121121112211112211221222211111111111111", "positions_angstrom": [[4.745, 9.633, 11.47], [3.548, 2.474, 12.666], [2.015, 8.803, 12.807], [9.895, 1.526, 6.169], [8.668, 3.351, 12.574], [2.95, 8.216, 5.447], [3.624, 9.03, 12.486], [3.954, 6.67, 8.872], [10.413, 0.976, 10.253], [10.44, 0.523, 11.804], [7.539, 0.433, 5.4], [5.524, 9.154, 5.372], [2.534, 8.588, 9.736], [8.316, 4.594, 7.812], [7.442, 0.119, 11.526], [4.426, 3.384, 8.695], [5.876, 6.914, 12.287], [7.226, 4.564, 9.011], [2.115, 2.284, 10.423], [0.412, 2.685, 6.712], [1.203, 8.597, 7.358], [1.874, 0.763, 8.336], [1.94, 2.366, 6.296], [7.113, 5.866, 9.983], [6.92, 5.953, 11.652], [10.326, 4.081, 6.147], [7.068, 9.426, 5.842], [8.041, 10.284, 8.442], [0.317, 2.795, 8.341], [5.066, 8.732, 10.165], [3.581, 2.042, 11.173], [9.375, 7.399, 7.392], [2.1, 6.208, 6.941], [9.219, 7.242, 5.775], [4.06, 9.236, 6.101], [2.875, 1.327, 7.146], [0.264, 1.818, 12.746], [3.12, 4.274, 8.366], [8.546, 5.795, 5.45], [9.892, 2.842, 13.602], [6.216, 9.799, 12.201], [1.636, 7.568, 6.168], [8.442, 6.043, 12.3], [5.764, 4.244, 8.341], [7.764, 3.364, 10.002], [7.348, 3.156, 11.538], [8.265, 1.59, 6.277], [3.996, 8.263, 9.082], [1.391, 7.565, 10.274], [4.555, 3.01, 10.253], [7.606, 10.21, 9.977], [0.289, 7.352, 5.242], [3.415, 0.221, 6.102], [1.5, 7.502, 11.886], [4.148, 0.528, 10.913], [9.588, 9.929, 8.106], [10.349, 4.426, 13.778], [6.948, 1.637, 11.771], [8.939, 10.451, 12.198], [7.849, 1.303, 7.856], [10.303, 8.498, 8.156], [2.657, 5.803, 8.416], [1.584, 6.08, 9.616], [7.112, 9.356, 7.474], [8.732, 4.411, 6.268], [4.313, 8.902, 7.653], [8.168, 8.371, 5.24], [1.048, 1.732, 9.352], [6.42, 4.361, 12.024], [10.476, 8.114, 9.722], [4.19, 2.051, 7.792], [7.878, 3.098, 5.776], [4.934, 10.313, 18.007], [8.338, 0.231, 16.093], [1.621, 6.308, 19.744], [5.406, 10.597, 16.075], [1.532, 4.613, 23.435], [5.049, 3.61, 19.677], [5.033, 4.613, 23.436], [1.533, 9.862, 23.436], [10.285, 2.204, 21.426], [6.846, 1.193, 17.804], [6.647, 3.909, 17.742], [8.533, 9.861, 23.435], [8.541, 10.21, 18.176], [5.036, 5.045, 18.232], [6.782, 7.734, 19.318], [5.034, 9.862, 23.436], [3.285, 7.694, 19.293], [6.784, 10.179, 21.616], [6.782, 2.206, 21.426], [10.284, 10.179, 21.615], [6.833, 9.169, 17.854], [3.197, 9.107, 17.706], [1.718, 5.124, 17.856], [3.283, 8.711, 23.006], [5.03, 7.422, 23.373], [3.454, 3.849, 17.753], [10.284, 3.462, 23.008], [10.31, 6.14, 17.945], [5.034, 6.047, 21.906], [8.536, 4.612, 23.436], [8.536, 7.42, 23.376], [5.035, 2.172, 23.383], [10.292, 7.594, 19.315], [3.283, 4.931, 21.617], [1.374, 3.543, 19.142], [3.178, 1.08, 17.861], [10.284, 4.926, 21.613], [6.784, 3.462, 23.009], [10.284, 8.711, 23.007], [8.569, 1.06, 19.764], [1.534, 7.42, 23.38], [5.035, 0.8, 21.91], [3.278, 7.457, 21.422], [5.027, 6.315, 19.8], [1.534, 2.171, 23.382], [10.31, 9.118, 17.777], [8.342, 5.206, 17.796], [1.549, 10.192, 18.193], [3.285, 2.209, 21.428], [10.258, 1.231, 17.573], [10.286, 2.345, 19.336], [3.284, 3.464, 23.01], [8.581, 8.777, 19.616], [1.54, 8.822, 19.619], [3.298, 2.48, 19.268], [6.785, 4.929, 21.618], [6.784, 7.455, 21.424], [6.793, 2.517, 19.265], [8.453, 6.29, 19.719], [5.047, 1.111, 19.687], [8.751, 3.557, 19.012], [8.535, 0.797, 21.908], [1.533, 6.049, 21.906], [1.458, 1.021, 19.764], [4.994, 8.818, 19.496], [8.534, 2.17, 23.378], [1.535, 0.799, 21.909], [1.095, 4.548, 16.142], [8.536, 6.046, 21.906], [10.287, 7.454, 21.424], [6.784, 8.712, 23.006], [3.285, 10.183, 21.619], [9.446, 1.293, 16.151], [3.395, 6.373, 17.722], [8.91, 5.049, 15.957], [1.778, 8.639, 14.338], [6.818, 0.565, 16.317], [6.663, 6.435, 17.727], [9.158, 4.903, 12.846], [10.278, 4.65, 15.421], [2.776, 1.292, 14.905], [1.125, 10.006, 12.115], [9.661, 2.29, 15.056], [3.451, 5.247, 12.604], [4.999, 7.89, 14.952], [9.374, 8.052, 14.57]]}, "run_times": ["melt and quench of 2 cells with the learned potential PET-MAD, 64 runs (158 atoms): 2,095 to 4,221 s each on 4 vCPUs (AMD EPYC, Intel Xeon).", "r²SCAN relaxation, 125 runs (158 atoms): 93 to 1,151 s each on 16 vCPUs (AMD EPYC, Intel Xeon).", "HSE06 single point, 4 runs (158 atoms): 336 to 896 s each on 16 vCPUs (AMD EPYC, Intel Xeon)."]}